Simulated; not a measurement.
{"formula": "Na2NpF6", "space_group": "P321", "property": "altermagnetism and spin splitting", "method": {"name": "r²SCAN+U (U = 1 eV on Np)", "program": "dft", "known_error": "Its classing of a given order agreed with a second analysis for all 137 antiferromagnets in our tests, so it is as sure as the calculated order and structure."}, "notes": ["These values belong to the calculated collinear order, which may well not be the real one, and another order would have others.", "The values leave out spin–orbit coupling.", "The remaining notes are on the crystal's structure and ground state.", "The moments on neptunium are the spins alone, without the orbital moment, which opposes the spin and is usually as large or larger. The real moments on neptunium, and their order, may be quite different, or they may vanish.", "r²SCAN+U can choose the wrong magnetic order, or give one to a crystal that really has none."], "caution": "The crystal's structure or ground state is in some doubt; see the notes after the results.", "structure": {"cell": {"a": 5.926, "c": 3.7}, "sites": [["Na", "2d", "1/3", "2/3", 0.4445], ["Np", "1a", 0, 0, 0], ["F", "3e", 0.6241, 0, 0], ["F", "3f", 0.2498, 0, 0.5]], "relaxed_in": "r²SCAN+U (U = 1 eV on Np)", "starting_structure": "a calculated one from the Alexandria database"}, "values": {"is_altermagnet": false, "largest_spin_moment_within_a_sphere_μB": 2.59}, "ground_state": {"method": "r²SCAN+U", "program": "dft", "energy_above_hull_meV_per_atom": 0, "magnetic_order": "antiferromagnetic"}, "notes_on_the_results": {"notes": ["In the calculated order, spins are opposed in all of the Np–Np pairs at 3.70 Å. The real crystal's pattern can be another.", "It isn't an altermagnet, since a translation takes one spin's atoms to the other's, which makes the two spins' bands the same at every k-point. None of the orders that were searched is one.", "The remaining notes are on the crystal's structure and ground state.", "An order of the f orbitals strains the crystal by up to 0.8% and shifts atoms by up to 0.03 Å, which is averaged out in the structure that is given."]}}